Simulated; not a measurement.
{"formula": "C10H14N2NiO6", "space_group": "P2_1", "property": "band gap and magnetic moments under pressure", "method": {"name": "r²SCAN+rVV10, from cells of slightly less and more volume with the shape and atoms relaxed, at 0 K", "program": "dft", "known_error": "In our tests of r²SCAN on nine mostly stiff crystals without moments, the gap's dE/d ln V was on average 1.0 eV from the measured one and its dE/dP 7 meV per GPa, though a soft crystal's error per GPa can be many times that, and those tests say nothing of a magnet's slopes."}, "notes": ["Its molecules, chains or layers are only weakly bound to one another, so the modulus, and any slope per GPa, is rough.", "The remaining notes are on the crystal's structure and ground state.", "Without a U, the gap in r²SCAN+rVV10 of a compound with moments on an open d shell can be several times too narrow.", "r²SCAN+rVV10 can choose the wrong magnetic order, or give one to a crystal that really has none."], "structure": {"cell": {"a": 5.913, "b": 11.79, "c": 9.178, "beta": 96.79}, "sites": [["N", "2a", 0.0263, 0, 0.1958], ["N", "2a", 0.0669, 0.032, 0.7519], ["H", "2a", 0.0449, 0.6649, 0.7429], ["H", "2a", 0.0603, 0.2762, 0.7388], ["H", "2a", 0.1365, 0.4724, 0.7973], ["H", "2a", 0.1892, 0.723, 0.2014], ["H", "2a", 0.2462, 0.1313, 0.2742], ["H", "2a", 0.2406, 0.4519, 0.3028], ["H", "2a", 0.248, 0.4837, 0.5713], ["H", "2a", 0.2413, 0.8998, 0.3478], ["H", "2a", 0.3178, 0.6473, -0.0122], ["H", "2a", 0.3773, 0.1135, 0.7861], ["H", "2a", 0.3993, 0.1515, 0.5225], ["H", "2a", 0.3844, 0.8234, 0.8987], ["H", "2a", 0.4278, 0.2322, 0.098], ["H", "2a", 0.4024, 0.5258, 0.03], ["Ni", "2a", 0.0392, 0.0242, 0.9711], ["C", "2a", 0.0641, 0.2828, 0.9666], ["C", "2a", 0.0664, 0.7923, 0.1861], ["C", "2a", 0.0747, 0.0731, 0.4527], ["C", "2a", 0.079, 0.0985, 0.2921], ["C", "2a", 0.1033, 0.4963, 0.347], ["C", "2a", 0.1063, 0.5151, 0.4962], ["C", "2a", 0.184, 0.9046, 0.23], ["C", "2a", 0.243, 0.0856, 0.7034], ["C", "2a", 0.2532, 0.1071, 0.5559], ["C", "2a", 0.3971, 0.9202, 0.1526], ["O", "2a", 0.0885, 0.3652, 0.0535], ["O", "2a", 0.1581, 0.188, 0.001], ["O", "2a", 0.2909, 0.5833, 0.0538], ["O", "2a", 0.3636, 0.962, 0.0222], ["O", "2a", 0.4096, 0.7453, 0.871], ["O", "2a", 0.416, 0.39, 0.7851]], "relaxed_in": "r²SCAN+rVV10", "starting_structure": "a measured one from the Crystallography Open Database"}, "values": {"gap_slope_with_pressure_meV_per_GPa": -103, "gap_slope_with_log_volume_eV": 2.08, "least_direct_gap_slope_with_log_volume_eV": 2.08, "log_moment_slope_with_log_volume": 0.0, "hydrostatic_bulk_modulus_GPa": 20.3}, "ground_state": {"method": "r²SCAN+rVV10", "program": "dft", "energy_above_hull_meV_per_atom": 136, "band_gap_eV": 2.63, "magnetic_order": "antiferromagnetic"}, "notes_on_the_results": {"notes": ["With 2% less and more volume (steps of 0.02 in ln V), and the shape and atoms relaxed, in the same magnetic order, the pressure changes by +0.42 and −0.39 GPa, which is a bulk modulus of 20.3 GPa. Each 1% of volume changes a by 0.47%, b by 0.39% and c by 0.16%, and the angles too.", "The r²SCAN+rVV10 gap changes by −41 meV when squeezed and by +42 meV when stretched, so dE/d ln V is 2.08 eV and dE/dP is −102.5 meV per GPa.", "The least direct gap changes by −42 meV when squeezed and by +41 meV when stretched, so its dE/d ln V is 2.08 eV and its dE/dP is −102.3 meV per GPa.", "The integral of the spin density's size, which is 0.06 μB per atom, changes by −0.01% when squeezed and by 0.00% when stretched, so d ln m/d ln V is 0.00."]}, "run_times": {"this_property": ["r²SCAN+rVV10 relaxation in a fixed cell, 7 runs (66 atoms, 60 k-points, spin-polarised): from 2.0 min (5 steps) to 13 min (11 steps) on 16 vCPUs, summing to 45 min.", "r²SCAN+rVV10 single point with band energies, 3 runs (66 atoms, 60 k-points, bands at 45 k-points, spin-polarised): 98 s to 3.2 min each on 16 vCPUs, summing to 7.8 min.", "Together these used 14 vCPU-hours."]}}